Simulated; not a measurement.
{"formula": "BaLa2In2S7", "space_group": "Pbam", "property": "relaxed structure and ground state", "method": {"name": "PBE", "program": "dft", "in_general": "The crystal is relaxed with density functional theory in a plane-wave PAW code, using PBE, a GGA functional, with spin. DFT starts from a learned potential's guess (PET-MAD or PET-OMat) where that lies near the starting structure, and from the starting structure too where the guess goes far. A few collinear magnetic orders are tried wherever a moment survives, and the relaxation keeps the starting symmetry unless such an order lowers it. All this is at 0 K, for perfectly ordered crystals, without zero-point energy, spin–orbit coupling, a Hubbard U or long-range dispersion forces."}, "values": {"volume_Å3_per_atom": 25.07, "density_g_per_cm3": 4.8, "formation_energy_eV_per_atom": -1.555, "band_gap_eV": 1.31, "least_direct_gap_eV": 1.31, "magnetic_order": "none"}, "structure": {"cell": {"a": 11.72, "b": 12.535, "c": 4.095}, "sites": [["Ba", "2a", 0, 0, 0], ["La", "4g", 0.1193, 0.3556, 0], ["In", "4h", 0.2088, 0.6221, 0.5], ["S", "2d", 0, 0.5, 0.5], ["S", "4g", 0.139, 0.7164, 0], ["S", "4h", 0.0852, 0.1951, 0.5], ["S", "4h", 0.2138, 0.9372, 0.5]], "relaxed_in": "PBE", "starting_structure": "a calculated one from the Open Quantum Materials Database", "before_relaxation": {"space_group": "Pbam", "cell": {"a": 11.69, "b": 12.489, "c": 4.09}, "sites": [["Ba", "2a", 0, 0, 0], ["La", "4g", 0.1188, 0.3562, 0], ["In", "4h", 0.2098, 0.622, 0.5], ["S", "2d", 0, 0.5, 0.5], ["S", "4g", 0.1402, 0.7166, 0], ["S", "4h", 0.0841, 0.1959, 0.5], ["S", "4h", 0.2139, 0.9366, 0.5]]}}, "notes_on_the_results": {"notes": ["Relaxed BaLa₂In₂S₇: space group Pbam, 24 atoms in the primitive cell, 25.07 Å³ per atom, 4.80 g/cm³", "Neighbours: Ba has 10 S (4 at 3.33, 4 at 3.34 and 2 at 3.91 Å). La has 8 S at 2.90 to 3.33 Å. In has 5 S at 2.49 to 2.89 Å. S1 has 2 In at 2.89 Å and 4 La at 3.07 Å. S2 has 2 In at 2.50 Å (110° apart), 2 La at 3.16 and 3.33 Å and 1 Ba at 3.91 Å. S3 and S4 have 1 In at 2.49 to 2.58 Å, 2 La at 2.90 to 3.01 Å and 2 Ba at 3.33 to 3.34 Å.", "Formation energy: −1.555 eV per atom, from bcc Ba (space group Im-3m), double hcp La (space group P6_3/mmc), tetragonal In (space group I4/mmm) and orthorhombic S₈ (space group Fddd).", "Magnetism: no moments survive from a start with parallel spins.", "Band gap (PBE): 1.31 eV, direct, at Γ."]}, "run_times": {"this_calculation": ["The learned potential PET-MAD, first guess at the structure, which DFT may not use (24 atoms): 12 s on 4 vCPUs (AMD EPYC).", "PBE single point, 2 runs (24 atoms): 34 s (20 k-points, spin-polarised) and 37 s (84 k-points) on 4 vCPUs (Intel Xeon).", "PBE relaxation (24 atoms, 20 k-points, 6 steps): 41 s on 4 vCPUs (Intel Xeon).", "PBE single point with band energies (24 atoms, 20 k-points, bands at 54 k-points): 15 s on 16 vCPUs (Intel Xeon).", "PBE single point with band energies (24 atoms, 20 k-points, bands at 4 k-points): 15 s on 4 vCPUs (Intel Xeon).", "Together these used 13 vCPU-minutes."]}}